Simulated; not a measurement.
{"formula": "AgAl5", "space_group": "P4/mmm", "property": "optical response and colour of a metal", "method": {"name": "r²SCAN", "program": "dft", "known_error": "In our tests on 21 metals, its reflectance near 633 nm missed the measured one by 4 percentage points in the median, but by 19 to 28 in copper, TiN and AuAl₂, and in an earlier test by 38 in VN."}, "notes": ["The spectrum is that of independent particles, without local fields or spin–orbit coupling. The free electrons' damping isn't calculated, but taken as 0.1 eV. The transitions between bands are smeared by 0.1 eV, and their lifetimes, which would smooth peaks and dips, are left out.", "A reflectance is a flat surface's at normal incidence, and the colour is that of its mirror reflection in daylight. They and ε are means over polarisations. The film is free-standing and has that mean ε, and the sunlight is AM1.5G. The sphere is far smaller than the wavelength, and a value for a range is a mean over photon energy. The dip is the lowest clear local minimum from 390 to 750 nm, and its place is only rough.", "The lowest plasmon is taken as the first energy at which ε₁ rises through zero with an ε₂ under 2, or under 5 if that zero is sharp. The strongest peak of energy loss can lie far higher. Over 8 eV ε₁ often grazes zero, so the plasmon can be many eV wide, and another zero could have counted. Its energy hasn't been tested against measurement."], "caution": "The crystal's structure or ground state is in some doubt; see the notes after the results.", "values": {"unscreened_plasma_energy_of_free_electrons_eV": 9.6, "least_unscreened_plasma_energy_over_polarisations_eV": 7.44, "polarisation_of_plasmon_and_onset": "across c", "lowest_plasmon_eV": 15.56, "interband_onset_eV": null, "reflectance_percent": {"450 nm": 88, "550 nm": 84, "633 nm": 82, "650 nm": 81}, "permittivity_at_633_nm": {"ε1": -37, "ε2": 35}, "dip_in_reflectance": {"wavelength_nm": 700, "reflectance_percent": 79}, "interband_ε2": {"0.5 eV": 164, "0.75 eV": 77, "1 eV": 51, "1.25 eV": 37, "1.5 eV": 28, "2 eV": 32, "3 eV": 8.6, "5 eV": 1.7}, "plasmonic_quality_−ε1/ε2_at_633_nm": 1.0, "colour_CIELAB": {"L*": 93, "a*": -1, "b*": -3, "C*": 3}, "sunlight_absorbed_by_an_opaque_piece_percent": 13, "daylight_through_a_10_nm_film_percent": 8, "width_of_hyperbolic_range_eV": 0.0, "absorption_of_a_small_sphere_in_water_um2_per_um3": {"400 to 700 nm": 3.9, "700 to 1350 nm": 1.4}, "mean_interband_ε2_from_800_to_2500_nm": 61}, "structure": {"cell": {"a": 2.868, "c": 11.779}, "sites": [["Ag", "1a", 0, 0, 0], ["Al", "1d", 0.5, 0.5, 0.5], ["Al", "2g", 0, 0, 0.3348], ["Al", "2h", 0.5, 0.5, 0.1686]], "relaxed_in": "r²SCAN", "starting_structure": "a calculated one from the Alexandria database"}, "ground_state": {"method": "r²SCAN", "program": "dft", "energy_above_hull_meV_per_atom": 28, "magnetic_order": "none"}, "notes_on_the_results": {"notes": ["The free electrons' plasma energy is 9.60 eV (10.5 across c and 7.4 along c). The plasmon is given for light polarised across c, where the crystal conducts best. With the transitions between bands, the lowest plasmon lies at 15.56 eV, where that polarisation's ε₁ rises through zero and ε₂, with the free electrons' part, is 0.32.", "Up to 8 eV, the mean ε₂ of the transitions between bands has a local peak of 38 at 1.8 eV. For light polarised across c, the ε₂ of the transitions between bands is already over 1 at 0.3 eV, the lowest energy that is looked at, so no onset is given. A clear window, in which it stays under 1 just above the plasmon, is looked for only where the plasmon lies under 5 eV.", "At 633 nm, depending on the polarisation, it reflects 85% across c and 76% along c, a contrast of 9 points.", "The absorption of a small sphere of it in water has no strong, clear peak between 0.5 and 5 eV, but rises to 48 μm² per μm³ by 5 eV. The sphere's plasmon needs ε₁ near −3.5 and a small ε₂.", "The remaining notes are on the crystal's structure and ground state.", "Another structure of this formula, one from Alexandria in space group P-3m1, lies 12 meV per atom below the crystal."]}, "run_times": {"this_property": ["r²SCAN single point with independent-particle optics (6 atoms, 676 k-points, 338-point k-mesh for the optics, 49 bands, k·p interpolation between the k-points): 93 s on 4 vCPUs (Intel Xeon)."]}}